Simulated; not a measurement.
{"material": "amorphous SiO₂/largely crystalline HfO₂ with an oxide layer of 75% Ca and 25% Sn", "family": "dipole layers between amorphous silica and largely crystalline hafnia", "design": {"dopant": "Sn", "codopant": "Ca", "share": 75}, "added_cations_1e14_per_cm2": {"Ca": 5.44, "Sn": 1.81}, "method": "Learned potentials made this structure. NEP89 quenched the two films, and PET-MAD relaxed them, and then, with every mass set to 25 u, melted the middle of the stack at 5000 K, held it at 3200 K for 4.5 ps, cooled it to 1400 K in 9 ps and then to 100 K, and relaxed it. r²SCAN at 500 eV (PAW, Γ point, dipole correction) then relaxed it for up to 12 steps, towards 0.12 eV/Å. Atoms tagged 0 stayed where the potentials put them, and those tagged 2 moved as one body. The undoped stacks' and crystalline oxides' values were calculated beforehand in the DFT code, with the same PAW files. A threshold shift is the vacuum step of a blank, which is the same stack with a layer of HfO₂, less this stack's.", "check_against_measurements": "This method missed its check: for six elements, differences between mean shifts were 0.32 V off, where 0.25 was allowed and predicting no change gives 0.44. That supports a large change's direction, and not its size. The other quantities are unchecked. No measured shift was compared for Ca. No measured shift was compared for Sn.", "limits": "There is no silicon channel, gate metal or fixed charge, and the layer was put at the interface by hand. The potentials have no explicit long-range electrostatics. PET-MAD's energies favour large dipoles more than r²SCAN's do, so it probably exaggerates differences between layers. The slab's free faces can set its gap. The melt's height is fixed by an assumed volume for each oxide, which the added thickness mostly repeats.", "note": "This is one small glass. Its step scatters from glass to glass by 0.6 to 1.2 V, depending on the layer, so only the mean of many is a prediction. A state's shares are as the DFT code divides it among the atoms, and another division would give other shares.", "zero_of_the_shifts": "The blank only adds HfO₂ to HfO₂, which should shift nothing, yet its vacuum step lies 0.26 ± 0.05 V from that of the stack with no layer, for an unknown cause. So the zero of these shifts is unsure by about that much, and those from the blank were mostly more negative than the measured ones.", "threshold_shift_of_all_cells_V": {"mean": -0.666, "standard_error": 0.08, "cells": 123, "mean_from_the_stack_with_no_layer": -0.394}, "r2SCAN": {"vacuum_step_hafnia_less_silica_eV": -1.692, "slab_gap_eV": 3.447, "highest_filled_state_shares": {"O": 0.94, "Si": 0.05, "Hf": 0.0, "Sn": 0.0, "Ca": 0.02}, "lowest_empty_state_shares": {"O": 0.52, "Si": 0.03, "Hf": 0.18, "Sn": 0.24, "Ca": 0.04}, "threshold_shift_V": 0.269, "largest_force_left_eV_per_angstrom": 0.119, "dopants": {"Ca": {"effective_coordination_number": 4.54, "oxygen_bond_angstrom": 2.322, "share_of_its_oxygens_on_Si": 0.61, "share_of_its_oxygens_on_Hf": 0.48}, "Sn": {"effective_coordination_number": 5.27, "oxygen_bond_angstrom": 2.032, "share_of_its_oxygens_on_Si": 0.5, "share_of_its_oxygens_on_Hf": 0.4}}, "Si_O_Si_bridges": 41, "oxygens_on_one_Si": 14, "O_O_bonds": 0}, "structure_from_the_learned_potentials": {"cell_angstrom": [10.5, 10.5, 29.0], "elements": "O O Si O O O O O O Si Si O Si Si Si O O O Si O O O Si O O O Si Si O O Si O O O Si O Si O O Si O O O O O Si O Si O Si Si O O Si Si Si O O O O O Si O O O O Si Si O O O O Hf Hf O Hf O O Hf O Hf O O Hf Hf O Hf O Hf O O O O O O Hf O O O O O Hf O Hf O O Hf Hf O O Hf O O O O O O O O O Hf O O O O Hf O O Hf Hf Hf O O Hf O Hf Hf O O O O O Hf O Sn Ca O O Ca O Ca O O O Ca O Ca O Ca Sn O O", "tags": "100001000111110101000100000111101001000111011101100111001001000100101010111212121111222121222211111122111121212122212122121122121111222222221122111111111111111111", "positions_angstrom": [[5.114, 4.241, 10.236], [2.27, 1.735, 8.473], [4.449, 5.534, 6.275], [8.019, 7.15, 5.282], [8.524, 3.012, 6.507], [9.989, 5.571, 10.379], [5.318, 6.712, 5.534], [0.569, 9.319, 8.723], [6.514, 10.289, 7.773], [3.0, 0.803, 9.639], [3.108, 8.113, 12.991], [5.847, 8.918, 9.879], [7.823, 3.174, 12.193], [1.666, 0.424, 12.553], [6.81, 8.898, 8.59], [1.938, 7.807, 16.688], [5.598, 1.404, 5.91], [8.342, 9.027, 9.214], [6.651, 0.181, 6.175], [6.735, 7.722, 7.48], [9.37, 0.597, 7.926], [4.406, 2.53, 12.53], [8.494, 4.187, 7.62], [1.124, 5.967, 8.398], [9.398, 8.479, 6.973], [2.342, 7.92, 7.251], [1.857, 1.486, 6.885], [9.986, 3.927, 10.175], [4.445, 1.351, 10.172], [4.057, 8.075, 11.684], [2.464, 6.249, 16.871], [7.057, 4.287, 8.32], [1.934, 7.042, 13.363], [2.818, 5.676, 6.181], [5.484, 4.293, 8.665], [10.455, 6.356, 15.149], [4.62, 2.615, 6.408], [8.17, 0.663, 5.738], [8.886, 5.684, 7.203], [5.627, 8.045, 11.226], [0.083, 0.368, 12.845], [6.034, 6.581, 10.674], [1.88, 10.378, 6.653], [5.236, 0.037, 12.276], [9.212, 3.066, 11.288], [1.114, 5.606, 9.96], [4.791, 5.529, 7.87], [1.265, 5.85, 14.28], [6.625, 8.29, 12.53], [1.972, 9.331, 7.886], [1.638, 6.504, 6.931], [7.15, 4.622, 11.922], [8.317, 3.155, 13.717], [5.726, 5.201, 11.433], [9.27, 1.555, 6.603], [6.573, 7.714, 5.86], [2.278, 6.132, 10.832], [0.367, 1.914, 6.326], [4.869, 4.063, 5.675], [6.802, 2.042, 11.578], [4.868, 2.918, 8.009], [9.285, 6.987, 6.321], [3.149, 9.836, 8.878], [4.64, 5.334, 12.586], [9.59, 3.572, 8.648], [6.321, 9.27, 5.388], [5.26, 1.478, 11.596], [9.541, 9.507, 8.229], [2.069, 0.763, 11.004], [3.066, 2.214, 6.088], [1.135, 3.866, 10.208], [0.346, 6.641, 5.93], [4.902, 5.369, 19.194], [8.413, 5.071, 19.333], [5.216, 3.585, 15.06], [3.13, 0.728, 22.18], [4.464, 0.064, 18.05], [8.379, 9.819, 21.702], [4.817, 9.37, 19.58], [6.628, 7.414, 23.715], [10.348, 2.009, 17.896], [9.297, 3.425, 18.875], [10.136, 5.801, 20.068], [5.598, 3.102, 16.949], [10.129, 5.975, 22.192], [3.125, 4.601, 23.665], [8.382, 3.31, 23.288], [2.976, 8.578, 19.518], [4.88, 8.562, 23.286], [6.735, 1.579, 16.725], [1.38, 7.091, 21.899], [4.878, 1.846, 21.895], [4.88, 7.093, 21.897], [3.127, 9.852, 23.648], [6.673, 5.755, 20.12], [8.522, 9.951, 19.506], [3.623, 2.241, 16.489], [4.18, 8.12, 14.256], [4.607, 0.272, 14.925], [10.368, 8.647, 18.804], [10.128, 7.413, 23.714], [3.129, 5.974, 22.192], [4.51, 3.338, 18.742], [1.322, 4.782, 19.585], [6.538, 4.788, 17.807], [10.193, 0.536, 20.078], [6.628, 5.978, 22.189], [3.192, 1.702, 18.408], [10.133, 2.161, 23.708], [9.42, 8.98, 15.892], [8.379, 8.565, 23.286], [5.416, 7.557, 18.712], [8.384, 4.57, 21.709], [1.383, 1.845, 21.89], [1.375, 9.817, 21.701], [6.658, 0.038, 19.992], [6.632, 9.857, 23.658], [3.079, 0.628, 20.122], [4.885, 9.818, 21.702], [10.134, 4.603, 23.666], [1.41, 9.759, 19.57], [3.129, 2.158, 23.715], [7.726, 8.853, 18.001], [2.159, 1.62, 13.623], [4.875, 4.567, 21.709], [4.879, 3.31, 23.29], [3.968, 5.9, 17.351], [6.63, 4.604, 23.66], [6.818, 7.192, 17.188], [7.651, 10.289, 16.403], [10.31, 7.636, 17.007], [1.22, 5.72, 17.786], [8.378, 7.094, 21.897], [10.131, 0.726, 22.182], [6.629, 2.164, 23.711], [1.38, 8.561, 23.286], [6.629, 0.728, 22.183], [3.132, 7.411, 23.718], [10.129, 9.855, 23.657], [8.381, 1.845, 21.895], [6.147, 8.834, 16.031], [3.066, 5.644, 20.019], [1.382, 3.31, 23.288], [1.38, 4.566, 21.706], [3.983, 2.058, 14.448], [9.29, 9.209, 13.569], [1.565, 2.977, 18.828], [2.319, 9.521, 13.012], [8.638, 4.723, 15.394], [10.141, 2.771, 16.16], [2.8, 4.195, 11.82], [1.056, 4.493, 13.471], [6.925, 6.224, 15.497], [8.749, 6.354, 17.683], [10.474, 2.478, 13.924], [1.509, 0.537, 17.921], [4.887, 5.814, 14.677], [8.9, 0.607, 17.862], [3.708, 9.306, 16.344], [5.806, 9.517, 13.906], [7.598, 10.353, 14.377], [2.491, 5.57, 15.379]]}, "structure_after_r2SCAN": {"cell_angstrom": [10.5, 10.5, 29.0], "elements": "O O Si O O O O O O Si Si O Si Si Si O O O Si O O O Si O O O Si Si O O Si O O O Si O Si O O Si O O O O O Si O Si O Si Si O O Si Si Si O O O O O Si O O O O Si Si O O O O Hf Hf O Hf O O Hf O Hf O O Hf Hf O Hf O Hf O O O O O O Hf O O O O O Hf O Hf O O Hf Hf O O Hf O O O O O O O O O Hf O O O O Hf O O Hf Hf Hf O O Hf O Hf Hf O O O O O Hf O Sn Ca O O Ca O Ca O O O Ca O Ca O Ca Sn O O", "tags": "100001000111110101000100000111101001000111011101100111001001000100101010111212121111222121222211111122111121212122212122121122121111222222221122111111111111111111", "positions_angstrom": [[5.125, 4.198, 10.231], [2.27, 1.735, 8.473], [4.449, 5.534, 6.275], [8.019, 7.15, 5.282], [8.524, 3.012, 6.507], [10.04, 5.545, 10.41], [5.318, 6.712, 5.534], [0.569, 9.319, 8.723], [6.514, 10.289, 7.773], [3.033, 0.802, 9.613], [3.154, 8.036, 12.93], [5.838, 8.876, 9.856], [7.862, 3.103, 12.152], [1.738, 0.364, 12.512], [6.81, 8.898, 8.59], [2.026, 7.678, 16.55], [5.598, 1.404, 5.91], [8.341, 9.03, 9.215], [6.651, 0.181, 6.175], [6.735, 7.722, 7.48], [9.37, 0.597, 7.926], [4.474, 2.452, 12.462], [8.494, 4.187, 7.62], [1.124, 5.967, 8.398], [9.398, 8.479, 6.973], [2.342, 7.92, 7.251], [1.857, 1.486, 6.885], [10.022, 3.909, 10.165], [4.498, 1.312, 10.113], [4.089, 7.982, 11.619], [2.578, 6.13, 16.724], [7.057, 4.287, 8.32], [1.935, 7.016, 13.296], [2.818, 5.676, 6.181], [5.484, 4.293, 8.665], [10.541, 6.208, 15.054], [4.62, 2.615, 6.408], [8.17, 0.663, 5.738], [8.886, 5.684, 7.203], [5.652, 7.961, 11.173], [0.153, 0.288, 12.774], [6.099, 6.511, 10.611], [1.88, 10.378, 6.653], [5.319, -0.041, 12.195], [9.275, 3.022, 11.277], [1.155, 5.573, 9.95], [4.791, 5.529, 7.87], [1.345, 5.75, 14.157], [6.645, 8.179, 12.473], [1.972, 9.331, 7.886], [1.638, 6.504, 6.931], [7.196, 4.556, 11.886], [8.35, 3.048, 13.674], [5.78, 5.151, 11.406], [9.27, 1.555, 6.603], [6.573, 7.714, 5.86], [2.338, 6.079, 10.804], [0.367, 1.914, 6.326], [4.869, 4.063, 5.675], [6.863, 1.982, 11.497], [4.868, 2.918, 8.009], [9.285, 6.987, 6.321], [3.149, 9.836, 8.878], [4.684, 5.294, 12.541], [9.59, 3.572, 8.648], [6.321, 9.27, 5.388], [5.326, 1.404, 11.527], [9.541, 9.507, 8.229], [2.123, 0.78, 10.982], [3.066, 2.214, 6.088], [1.167, 3.838, 10.151], [0.346, 6.641, 5.93], [5.038, 5.237, 19.035], [8.554, 4.917, 19.166], [5.327, 3.486, 14.947], [3.276, 0.542, 22.019], [4.619, -0.048, 17.896], [8.525, 9.634, 21.54], [4.956, 9.246, 19.414], [6.774, 7.229, 23.553], [10.505, 1.864, 17.726], [9.424, 3.276, 18.691], [10.275, 5.639, 19.911], [5.741, 2.976, 16.81], [10.275, 5.79, 22.03], [3.271, 4.416, 23.504], [8.529, 3.125, 23.126], [3.118, 8.445, 19.298], [5.027, 8.377, 23.124], [6.88, 1.463, 16.578], [1.527, 6.906, 21.738], [5.024, 1.66, 21.733], [5.026, 6.908, 21.735], [3.273, 9.666, 23.487], [6.813, 5.575, 19.96], [8.682, 9.816, 19.338], [3.726, 2.162, 16.374], [4.228, 8.032, 14.188], [4.688, 0.195, 14.825], [10.494, 8.51, 18.655], [10.274, 7.228, 23.553], [3.276, 5.789, 22.03], [4.658, 3.203, 18.607], [1.459, 4.629, 19.429], [6.66, 4.671, 17.622], [10.351, 0.388, 19.92], [6.775, 5.792, 22.027], [3.336, 1.579, 18.274], [10.279, 1.975, 23.546], [9.538, 8.858, 15.734], [8.526, 8.38, 23.125], [5.565, 7.423, 18.593], [8.53, 4.384, 21.547], [1.53, 1.66, 21.728], [1.521, 9.631, 21.54], [6.806, -0.107, 19.838], [6.778, 9.672, 23.496], [3.227, 0.463, 19.968], [5.031, 9.632, 21.541], [10.28, 4.418, 23.504], [1.551, 9.611, 19.402], [3.276, 1.972, 23.553], [7.877, 8.715, 17.849], [2.222, 1.541, 13.591], [5.021, 4.382, 21.547], [5.025, 3.125, 23.128], [4.096, 5.81, 17.191], [6.776, 4.418, 23.498], [6.937, 7.086, 17.05], [7.769, 10.168, 16.258], [10.411, 7.512, 16.849], [1.362, 5.559, 17.64], [8.524, 6.909, 21.736], [10.277, 0.54, 22.02], [6.775, 1.978, 23.549], [1.526, 8.375, 23.124], [6.775, 0.543, 22.021], [3.278, 7.226, 23.556], [10.275, 9.67, 23.495], [8.527, 1.66, 21.733], [6.234, 8.738, 15.921], [3.204, 5.482, 19.863], [1.528, 3.124, 23.126], [1.526, 4.38, 21.545], [4.059, 1.979, 14.358], [9.378, 9.077, 13.404], [1.696, 2.826, 18.684], [2.41, 9.469, 12.939], [8.729, 4.629, 15.323], [10.288, 2.644, 16.013], [2.906, 4.102, 11.694], [1.144, 4.418, 13.309], [7.061, 6.155, 15.348], [8.876, 6.218, 17.529], [10.538, 2.422, 13.77], [1.675, 0.381, 17.747], [4.993, 5.729, 14.619], [9.049, 0.472, 17.699], [3.727, 9.243, 16.219], [5.872, 9.428, 13.828], [7.695, 10.229, 14.252], [2.591, 5.456, 15.23]]}, "run_times": ["melt and quench of 2 cells with the learned potential PET-MAD, 64 runs (162 atoms): 1,901 to 6,134 s each on 4 vCPUs (AMD EPYC, Intel Xeon).", "r²SCAN relaxation, 128 runs (162 atoms): 123 to 1,045 s each on 16 vCPUs (AMD EPYC, Intel Xeon).", "HSE06 single point, 4 runs (162 atoms): 644 to 1,051 s each on 16 vCPUs (Intel Xeon)."]}